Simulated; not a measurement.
{"formula": "Au4Zn2Ga", "space_group": "Cmcm", "property": "relaxed structure and formation energy", "method": {"name": "r²SCAN", "program": "dft", "known_error": "On alloys and other crystals with few anions or none in our tests, it missed measured formation enthalpies by 0.05 eV per atom and volumes by 1.5% on average. Its competing phases and elements may have used any of our builds. Put on one zero, their energies agreed within 0.13 meV per atom in nine of ten, but about one magnetic run in fifty ended in another state."}, "notes": ["The values with spin–orbit coupling rest on a further run, with no atom moved. All the others leave it out.", "The hull is built from a list of measured and predicted phases of these elements, in the same method. Most of those were relaxed by a learned potential and then loosely by DFT, which in a few left the potential's cell as it was.", "In our tests the cohesive energies of 22 transition metals missed by 0.4 eV per atom on average, and a compound carries its elements' errors in proportion.", "The states at the Fermi level are averaged over about 0.1 eV.", "A label such as Au1 counts that element's sites, in the structure's order.", "The crystal's structure is within 0.1 Å of space group P6_3/mmc.", "The formation energy is relative to fcc Au, hcp Zn and α-Ga.", "Our list of phases has no other structure of this formula, so none was compared."], "values": {"formation_energy_eV_per_atom": -0.141, "energy_above_hull_meV_per_atom": 64, "cohesive_energy_eV_per_atom": 2.92, "band_gap_eV": 0.0, "states_at_fermi_level_per_eV_per_atom": 0.27, "unenhanced_sommerfeld_coefficient_mJ_per_K2_per_mol_of_atoms": 0.65, "density_g_per_cm3": 13.98, "volume_Å3_per_atom": 16.77, "magnetic_order": "none", "formation_energy_with_spin_orbit_eV_per_atom": -0.143, "band_gap_with_spin_orbit_eV": 0.0, "states_at_fermi_level_with_spin_orbit_per_eV_per_atom": 0.28, "dimensions_of_bonding": 3, "is_polar": false, "nearest_neighbours_Å": {"Au–Ga": 2.54, "Au–Zn": 2.66}, "neighbours": {"Au1": "6 Zn at 2.68 Å and 6 Au (2 at 3.12 and 4 at 3.17 Å)", "Au2": "3 Ga (1 at 2.54 and 2 at 2.55 Å), 2 Zn at 2.66 Å and 6 Au (2 at 3.02 and 4 at 3.03 Å)", "Au3": "4 Zn (1 at 2.68, 1 at 2.74 and 2 at 2.75 Å), 3 Ga (1 at 3.00 and 2 at 3.04 Å) and 7 Au at 3.02 to 3.26 Å", "Zn": "8 Au at 2.66 to 2.75 Å and 3 Zn (1 at 3.00 and 2 at 3.05 Å)", "Ga": "9 Au (3 at 2.54 to 2.55 and 6 at 3.00 to 3.04 Å)"}, "shortest_distances_of_other_pairs_Å": {"Zn–Ga": 3.67}, "lowest_mixture_of_other_formulas": [{"formula": "Au5Zn3", "space_group": "Ibam", "share_of_atoms": 0.571, "formation_energy_eV_per_atom": -0.192, "structure_is_from": "the Materials Project"}, {"formula": "AuGa", "space_group": "Pnma", "share_of_atoms": 0.286, "formation_energy_eV_per_atom": -0.219, "structure_is_from": "the Materials Project"}, {"formula": "AuZn", "space_group": "P2_13", "share_of_atoms": 0.143, "formation_energy_eV_per_atom": -0.232, "structure_is_by_analogy": true}], "energy_above_that_mixture_meV_per_atom": 64}, "structure": {"cell": {"a": 4.435, "b": 7.595, "c": 13.939}, "sites": [["Au", "4a", 0, 0, 0], ["Au", "4c", 0, 0.3358, 0.25], ["Au", "8f", 0, 0.3301, 0.6331], ["Zn", "8f", 0, 0.335, 0.0594], ["Ga", "4c", 0, 0.0009, 0.25]], "relaxed_in": "r²SCAN", "before_relaxation": {"source": "a calculated one from the Alexandria database", "space_group": "Cmcm", "cell": {"a": 4.595, "b": 7.642, "c": 13.845}, "sites": [["Au", "4a", 0, 0, 0], ["Au", "4c", 0, 0.34, 0.25], ["Au", "8f", 0, 0.3226, 0.6353], ["Zn", "8f", 0, 0.3388, 0.0582], ["Ga", "4c", 0, 0.0017, 0.25]]}}, "notes_on_the_results": {"notes": ["DFT reaches this structure both by itself and after a learned potential has taken the relaxation's first steps. No distortion of lower symmetry was looked for, except any that an order of spins or orbitals brings, so the crystal may be unstable against one.", "The AuZn in the mixture lies 10 meV per atom below a measured form, which is in space group Pm-3m (COD 1510322).", "No lower state came from starting with parallel spins."]}, "run_times": {"relaxation_and_ground_state": ["The learned potential PET-MAD, first guess at the structure, which DFT may not use (14 atoms): 11 s on 4 vCPUs (AMD EPYC).", "r²SCAN single point, 5 runs (14 atoms): from 23 s (144 k-points, light settings) to 41 s (48 k-points, spin-polarised) on 4 vCPUs (Intel Xeon), summing to 2.7 min.", "r²SCAN relaxation, 6 runs (14 atoms): from 7 s (72 k-points, 5 steps) to 19 s (432 k-points, 9 steps) on 16 vCPUs, summing to 80 s.", "r²SCAN single point with band energies (14 atoms, 243 k-points, bands at 187 k-points): 19 s on 16 vCPUs (Intel Xeon).", "r²SCAN single point with density of states (14 atoms, 96 k-points, 768-point k-mesh for the density of states): 8 s on 16 vCPUs (AMD EPYC).", "r²SCAN+SOC single point with density of states (14 atoms, 96 k-points, 768-point k-mesh for the density of states): 26 s on 16 vCPUs (AMD EPYC).", "Together these used 47 vCPU-minutes."]}}